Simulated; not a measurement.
{"formula": "Ca5Zn2Sb", "space_group": "I4/mcm", "property": "magnetic moments under pressure", "method": {"name": "r²SCAN, from cells of slightly less and more volume with the shape and atoms relaxed, at 0 K", "program": "dft", "known_error": "In our tests of r²SCAN on three strongly magnetic metals, the net moment's fall with pressure was within 12% of the measured one in two of them, but three times too small in YFe₂, and in 29 crystals whose d ln m/d ln V was 1 or more, another meta-GGA found no magnetic order in half, and typically differed by a factor of two in the rest."}, "notes": ["The values leave out spin–orbit coupling."], "caution": "The crystal's structure or ground state is in some doubt; see the notes after the results.", "structure": {"cell": {"a": 7.927, "c": 14.968}, "sites": [["Ca", "4c", 0, 0, 0], ["Ca", "16l", 0.1716, 0.6716, 0.1433], ["Zn", "8h", 0.3864, 0.8864, 0], ["Sb", "4a", 0, 0, 0.25]], "relaxed_in": "r²SCAN", "starting_structure": "a calculated one from the Alexandria database"}, "values": {"log_moment_slope_with_log_volume": 0.29, "hydrostatic_bulk_modulus_GPa": 32.8}, "ground_state": {"method": "r²SCAN", "program": "dft", "energy_above_hull_meV_per_atom": 24, "magnetic_order": "ferromagnetic", "kind_of_order_is_decided_in_this_method": false}, "notes_on_the_results": {"notes": ["With 2% less and more volume (steps of 0.02 in ln V), and the shape and atoms relaxed, in the same magnetic order, the pressure changes by +0.68 and −0.63 GPa, which is a bulk modulus of 32.8 GPa. Each 1% of volume changes a by 0.22% and c by 0.56%.", "The integral of the spin density's size, which is 0.21 μB per atom, changes by −0.52% when squeezed and by +0.63% when stretched, so d ln m/d ln V is 0.29. The net moment changes by −0.011 and +0.012 μB per formula unit.", "The remaining notes are on the crystal's structure and ground state.", "The magnetic order is undecided, since the lowest states are too close to rank with confidence. DFT often gives a metal weak moments that the real one lacks, so this one's may not be real."]}, "run_times": {"this_property": ["r²SCAN relaxation in a fixed cell, 7 runs (16 atoms, 200 k-points, spin-polarised): from 13 s (1 step) to 75 s (4 steps) on 16 vCPUs, summing to 3.9 min."]}}